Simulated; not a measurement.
{"formula": "Cs3MnBr5", "space_group": "I4/mcm", "property": "lattice thermal conductivity", "of": {"temperature_K": 600}, "method": {"name": "the phonons' Boltzmann equation with three-phonon, four-phonon and isotope scattering but none by spins, and wave-like tunnelling between branches, on forces from r²SCAN+U+rVV10", "program": "The DFT code, phono3py 4.13 and FourPhonon 1.3, with our own scripts for the force constants", "known_error": "In our tests near 300 K, some in PBEsol, crystals that were too anharmonic for this method or had imaginary modes came out at 0.3 to 4 times the measured value."}, "notes": ["The forces are those of the ferromagnetic state that was calculated, at 0 K. Heat that the spins carry is left out, and so is their scattering of phonons. That scattering would lower the lattice's part, above all where the spins are disordered. In our test at 300 K, MnF₂, MnO and MnTe, and NiO and Fe₂O₃ with a U, came out at 0.7 to 1.4 times their measured conductivities, but Cr₂O₃ at 3.4 times.", "An element's sites are numbered in the order in which the structure lists them.", "Wavevectors q are in the reciprocal axes of the conventional cell.", "The remaining notes are on the crystal's structure and ground state.", "In our tests on five chlorides and bromides, the gap in r²SCAN with a U was up to 1.5 eV too narrow.", "r²SCAN+U+rVV10 can choose the wrong magnetic order, or give one to a crystal that really has none."], "caution": "Some of these results are doubtful; see the notes after them.", "structure": {"cell": {"a": 9.447, "c": 15.492}, "sites": [["Cs", "4a", 0, 0, 0.25], ["Cs", "8h", 0.1553, 0.6553, 0], ["Mn", "4b", 0, 0.5, 0.25], ["Br", "4c", 0, 0, 0], ["Br", "16l", 0.15, 0.65, 0.3462]], "relaxed_in": "r²SCAN+U+rVV10 (U = 1.7 eV on Mn)", "starting_structure": "a calculated one from the Materials Project"}, "values": {"conductivity_W_per_m_K": null}, "ground_state": {"method": "r²SCAN+U+rVV10", "program": "dft", "energy_above_hull_meV_per_atom": 13, "magnetic_order": "ferromagnetic", "kind_of_order_is_decided_in_this_method": false}, "notes_on_the_results": {"notes": ["The conductivity isn't settled, since in displacements as large as thermal motion's at 600 K the cubic forces are 43.7% of the harmonic ones, and we trust force constants of the lattice at rest only up to 30%. The fitted force constants give no imaginary phonon.", "Its phonons' widths are on average 25.3% of their frequencies, counting none as over 100%, where we trust this perturbation theory only up to 8%. Without four-phonon scattering, whose calculated rates are unsure once they are so high, the mean width would be 9.2%. The solution itself came to 0.20 W/(m K), as a mean over directions. That and the figures below may be far off, and count as no values. In our tests, crystals that were too anharmonic mostly came out at 0.4 to 0.9 times their measured conductivities, but CuI at 4 times. The force constants were fitted to the forces in 66 randomly displaced supercells, with Born charges found by perturbation theory with PBEsol+U, on the crystal as relaxed in that, with a U of 3.9 eV on Mn.", "By direction, the solution came to 0.20 W/(m K) in the plane of a and b, and 0.22 along c.", "The heat capacity is 1.07 MJ/(m³ K). In displacements as large as classical thermal motion's, the cubic forces are 44% of the harmonic ones. The strongest bonds set that figure, which says little of a loosely held atom. Over all the modes, most of which carry little heat, the phonons' widths are on average 25.3% of their frequencies, and would be 9.2% without four-phonon scattering. Four-phonon collisions make 31% of the scattering of those that carry the heat.", "Half of the heat is carried by phonons below 21 cm⁻¹, and nine tenths below 61, in a spectrum that reaches 250 and whose widest gap runs from 102 to 171. Half is carried by free paths of over 2.6 nm, in modes that hold 0.84% of the heat capacity. Half is carried by phonons that are faster than 1.4 km/s, and half by those that live longer than 1.6 ps. These medians follow whichever modes still carry the heat, so more scattering can raise them.", "By frequency, in steps of 10 cm⁻¹ from zero, the shares of the heat are 15, 34, 26, 8, 4, 3, 4 and 2%, with 4% above 80. By branch, counted from the lowest at each wavevector, the first 6 carry 23, 28, 20, 5, 2 and 2%, and the other 48 together 20%.", "These are the 8 modes with the largest shares of the heat on this mesh of 490 wavevectors, each with its number of equivalent wavevectors, its frequency, speed and lifetime, and their joint share: branch 3 at q = (1/7, 0, 0), ×4, 11 cm⁻¹, 2.2 km/s, 6.0 ps, 4.1%; branch 2 at q = (1/7, 0, 0), ×4, 8 cm⁻¹, 1.6 km/s, 10 ps, 3.7%; branch 3 at q = (1/7, 0, 1/5), ×8, 17 cm⁻¹, 2.5 km/s, 2.8 ps, 3.7%; branch 1 at q = (1/7, 0, 0), ×4, 7 cm⁻¹, 1.4 km/s, 12 ps, 3.4%; branch 2 at q = (1/7, 0, 1/5), ×8, 10 cm⁻¹, 1.5 km/s, 6.6 ps, 3.3%; branch 3 at q = (1/7, 1/7, 1/5), ×8, 21 cm⁻¹, 2.4 km/s, 1.7 ps, 2.0%; branch 3 at q = (1/7, 1/7, 0), ×4, 17 cm⁻¹, 2.3 km/s, 3.4 ps, 1.9%; branch 1 at q = (0, 0, 1/5), ×2, 7 cm⁻¹, 1.6 km/s, 12 ps, 1.8%. The modes nearest Γ also stand for the longer waves that the mesh misses, so their shares, and those of the lowest frequencies, depend on the mesh. The four-phonon rates are sampled at random, so the lifetime and share of a mode that is scattered mostly that way can be far off.", "It would be 29% higher without four-phonon scattering, the same with one isotope of each element, and the same by relaxation times. Tunnelling between modes gives 65% of it, or 0.13 W/(m K), which is left out of the shares of the heat above. Our own correction for the longest sound waves, which phono3py's mesh samples poorly, gives 5% of the conductivity. In grains of 100 nm, whose walls scatter every phonon, it is 0.20 W/(m K), or 100% as much. That includes 0.13 W/(m K) of tunnelling, which was calculated again with the walls' scattering added to the modes' widths. Of the heat in those grains, tunnelling aside, half is carried below 21 cm⁻¹ and nine tenths below 63, and the lowest three branches carry 69%. With tunnelling, the conductivity within such a grain is 0.19 W/(m K) along a, 0.19 along b and 0.21 along c. Tunnelling isn't calculated again for the mean values without four-phonon scattering and with one isotope of each element, but is held at 0.13 W/(m K).", "By the fitted force constants, the lowest optical mode at Γ is 24 cm⁻¹, with 51% of its kinetic energy on Br (51% on Br2), 36% on Cs (35% on Cs2) and 13% on Mn; and the lowest mode of the waves that double the cell, at q = (1/2, 1/2, 0), is 18 cm⁻¹, with 59% of its kinetic energy on Br (47% on Br2 and 13% on Br1), 30% on Cs (30% on Cs2) and 11% on Mn. Under 40 cm⁻¹ the fit can be off by tens of cm⁻¹, and can hide a weak instability. A mode can be low because its atoms are heavy, so these shares needn't show which atom is held most loosely.", "At 600 K its phonons are strongly damped. Heat then also shifts their frequencies, which is left out, and can change the value by a third or more.", "A separate calculation of its harmonic spectrum, by frozen waves, found no imaginary mode at its own wavevectors.", "The remaining notes are on the crystal's structure and ground state.", "The magnetic order is undecided, since the lowest states are too close to rank with confidence.", "The gap depends on the order: in r²SCAN+U+rVV10 and on the same k-points, another state, with opposed spins and no net moment, has a gap that is 0.19 eV wider."]}, "run_times": {"this_property": ["Drawing of randomly displaced supercells: 2 s on 4 vCPUs (AMD EPYC).", "r²SCAN+U+rVV10 single point, 70 runs (spin-polarised): from 15 s (54 atoms, 2 k-points) to 60 s (90 atoms, 4 k-points) on 16 vCPUs (AMD EPYC), summing to 34 min.", "PBEsol+U single point (18 atoms, 16 k-points, spin-polarised): 14 s on 4 vCPUs (AMD EPYC).", "PBEsol+U relaxation (18 atoms, 16 k-points, spin-polarised, 5 steps): 33 s on 4 vCPUs (AMD EPYC).", "PBEsol+U relaxation (18 atoms, 75 k-points, spin-polarised, 2 steps): 14 s on 16 vCPUs (AMD EPYC).", "PBEsol+U single point with band energies, 2 runs (18 atoms, 75 k-points, spin-polarised): 13 s (bands at 3 k-points) and 25 s (bands at 33 k-points) on 16 vCPUs (AMD EPYC).", "PBEsol+U DFPT permittivity and Born charges with their ground state (18 atoms, 16 k-points, further k-points of its own for the field's response, spin-polarised): 53 s on 16 vCPUs (AMD EPYC).", "phono3py and FourPhonon, phonon Boltzmann transport with three-phonon scattering and randomly sampled four-phonon processes, after a fit of force constants to given forces (18 atoms, 490 three-phonon q-points): 3.8 min on 16 vCPUs (AMD EPYC).", "Together these used 10 vCPU-hours."]}}